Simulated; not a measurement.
{"formula": "Na8Ga2O7", "space_group": "P2_1/c", "property": "point defect", "of": {"defect": "Ga vacancy", "site": ["Ga", "4e", 0.1927, 0.7158, 0.154]}, "method": {"name": "HSE06 supercell at one k-point, with the atoms held where r²SCAN left them after a search in PBEsol, and corrected for its size", "program": "VASP 6.6.1, with our DFT code for the band gap and the permittivities, and pydefect 0.10.1 for the correction"}, "notes": ["Only the nearest neighbours are listed, so longer bonds may be left out.", "The remaining notes are on the crystal's structure and ground state.", "The gap in r²SCAN is typically 20 to 30% too narrow, by our tests."], "caution": "Some of these results are doubtful; see the notes after them.", "values": {"host_band_gap_eV": 3.98, "stable_charges": [3, 2, 1, -1, -2, -3], "further_charges_may_be_stable": true, "transition_levels": [{"charges": "+3/+2", "above_valence_band_eV": 0.07, "below_conduction_band_eV": 3.91}, {"charges": "+2/+1", "above_valence_band_eV": 0.52, "below_conduction_band_eV": 3.46}, {"charges": "+1/-1", "above_valence_band_eV": 1.81, "below_conduction_band_eV": 2.17}, {"charges": "-1/-2", "above_valence_band_eV": 2.7, "below_conduction_band_eV": 1.28}, {"charges": "-2/-3", "above_valence_band_eV": 3.17, "below_conduction_band_eV": 0.81}]}, "structure": {"cell": {"a": 8.611, "b": 10.914, "c": 9.969, "beta": 107.69}, "sites": [["Na", "4e", -0.0002, 0.2321, 0.1277], ["Na", "4e", 0.0687, 0.0281, 0.6434], ["Na", "4e", 0.1596, 0.5039, 0.4828], ["Na", "4e", 0.2132, 0.2502, 0.9294], ["Na", "4e", 0.2435, 0.5539, 0.7904], ["Na", "4e", 0.3824, 0.026, 0.5781], ["Na", "4e", 0.3946, 0.7402, 0.4679], ["Na", "4e", 0.4139, 0.0381, 0.8566], ["Ga", "4e", 0.1927, 0.7158, 0.154], ["Ga", "4e", 0.4068, 0.2026, 0.226], ["O", "4e", 0.0446, 0.6526, 0.6073], ["O", "4e", 0.1729, 0.616, 0.9976], ["O", "4e", 0.1784, 0.6184, 0.3013], ["O", "4e", 0.2503, 0.1757, 0.6834], ["O", "4e", 0.3979, 0.1115, 0.379], ["O", "4e", 0.394, 0.1106, 0.0675], ["O", "4e", 0.3971, 0.7021, 0.7175]], "relaxed_in": "r²SCAN", "starting_structure": "a measured one from the Crystallography Open Database"}, "ground_state": {"method": "r²SCAN", "program": "our DFT code", "energy_above_hull_meV_per_atom": 0, "magnetic_order": "none"}, "notes_on_the_results": {"notes": ["Charges from +3 to −3 were calculated, in a supercell of 68 atoms whose images lie 8.6 Å apart. There, at one mean-value k-point, away from Γ, VASP relaxed 61 defect structures with PBEsol, and then, with r²SCAN, the best at each charge that the defect held. A relaxation stops, often at its first step in the second functional, once it is predicted to gain under 4 meV more in the first or 8 meV in the second, and that gain is counted. One that runs out of steps may have up to 50 meV left. The size correction (after Kumagai and Oba) uses a static permittivity of 7.4 to 9.9 by axis. Of two sites it is on the one that is lowest at a charge of −3, by 0.17 eV in PBEsol. Its other charges were started only there, and on another site its levels may differ.", "VASP then ran HSE06 on seven of the defect's structures and on the perfect cell, with the atoms held. Those are the states that were stable in r²SCAN or might become so, and the hybrid hasn't tested any other charge. The valence-band top is the perfect cell's highest level, moved by r²SCAN's step from its k-point to the true top, and the gap of 4.0 eV is HSE06's by our DFT code.", "As the Fermi level rises through the gap, the defect's charge goes from +3 to +2, then +1, then −1, then −2, then −3. (+3/+2) lies 0.07 eV above the valence-band top and 3.91 eV below the conduction-band bottom. (+2/+1) lies 0.52 eV above the valence-band top and 3.46 eV below the conduction-band bottom. (+1/−1) lies 1.81 eV above the valence-band top and 2.17 eV below the conduction-band bottom. It takes more than one electron at once, but there the charge 0 lies 0.05 eV higher, so near that a negative U isn't shown. (−1/−2) lies 2.70 eV above the valence-band top and 1.28 eV below the conduction-band bottom. (−2/−3) lies 3.17 eV above the valence-band top and 0.81 eV below the conduction-band bottom.", "Counting from the valence-band top, the study from r²SCAN's energies, in the same gap, has (+2/+1) at 0.62 eV; (+1/0) at 1.37 eV; (0/−1) at 1.97 eV; (−1/−2) at 2.36 eV; (−2/−3) at 3.24 eV.", "At a charge of −3, its 4 nearest O (at first 1.85 to 1.90 Å away) move by 0.3 to 0.7 Å outwards. At a charge of −2, with one unpaired electron and 73% of the atoms' spin on one O, its 4 nearest O (at first 1.85 to 1.90 Å away) move by 0.2 to 0.7 Å outwards. At a charge of −1, one Na atom nearby moves 1.3 Å towards the site, and then has 5 O at 2.23 to 2.50 Å and 2 Na at 2.54 to 2.71 Å, while 2 other Na atoms move 0.7 to 0.8 Å away from the site, and two O have formed a bond of 1.52 Å. At a charge of +1, one O atom nearby moves 2.0 Å, into the empty site, and then has 2 O at 1.47 Å. At a charge of +2, with one unpaired electron and 77% of the atoms' spin on two O, one O atom nearby moves 1.8 Å, into the empty site, and then has 2 O at 1.42 Å.", "At a charge of +3, HSE06 leaves a force of 0.8 eV/Å, net of any in the perfect cell, on an atom, so that state might gain up to some tenths of an eV by relaxing.", "At a charge of −1 at least one starting structure didn't settle, or rearranged the whole cell, and is left out. At a charge of −1 or above, the vacancy's holes can bond the anions around it in many ways. So further starting structures brought those anions together, or moved one towards the empty site. The most promising new structures, if any, were also relaxed in r²SCAN, and count where it finds them clearly lower. A still lower one isn't ruled out. That near the valence-band top, and at so high a charge, (+3/+2) may not lie in the gap at all, given the error of the correction for the cell's size.", "The study in r²SCAN has these doubts, which the hybrid hasn't tested. With the Fermi level at the conduction-band bottom, Na on Ga's site and a distant vacancy of Na together cost 2.0 eV less, so there this vacancy may turn into such a pair.", "In the study in r²SCAN, the last hole at a charge of +3 and +2 is bound hardly more deeply, if at all, than one that traps itself in the perfect crystal, which gains 0.78 eV with its self-interaction avoided. So it may belong or pass to the host, and those charges may not be stable. HSE06 often makes so wide a gap too narrow, by a few tenths of an eV or, in the widest, by over 2 eV, so levels may lie further from one edge or both than is given, and one just inside the true gap may be missed."], "on_the_method": {"known_error": "This sort of defect wasn't checked systematically, but donors' levels deeper than 0.1 eV were 0.3 eV from measured ones on average, and anion vacancies' 0.5 eV."}}, "run_times": {"this_property": ["Our DFT code, r²SCAN single point (68 atoms, 12 k-points): 8 s on 16 vCPUs (AMD EPYC).", "Our DFT code, HSE06 single point with band energies (68 atoms, 12 k-points, bands at 1 k-point): 4.1 min on 32 vCPUs (AMD EPYC).", "Our DFT code, r²SCAN single point with band energies (68 atoms, 24 k-points, bands at 4 k-points): 17 s on 16 vCPUs (AMD EPYC).", "Our DFT code, r²SCAN DFPT Γ-point phonons, permittivity and Born charges with their ground state (68 atoms, 12 k-points, further k-points of its own for the field's response): 6.3 min on 16 vCPUs (AMD EPYC).", "pydefect, finite-size charge corrections, 72 runs: 1 to 3 s each on 4 vCPUs, summing to 2.4 min.", "Its runs, timed or not, include those on the perfect crystal, and the semilocal search for the defect's structures."]}}